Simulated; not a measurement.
{"formula": "ErNiBC", "space_group": "P4/nmm", "property": "relaxed structure and formation energy", "method": {"name": "r²SCAN", "program": "our DFT code", "known_error": "On compounds of trivalent lanthanides with 4f in the core in our tests, it missed measured volumes by 1.5% and five formation enthalpies by 0.1 eV per atom on average. Its competing phases and elements may have used any of our builds. Put on one zero, their energies agreed within 0.13 meV per atom in nine of ten, but about one magnetic run in fifty ended in another state."}, "notes": ["A learned potential took the relaxation's first steps, and DFT finished it. No distortion of lower symmetry was looked for, except any that an order of spins or orbitals brings, so the crystal may be unstable against one.", "The hull is built from a list of measured and predicted phases of these elements, in the same method. Most of those were relaxed by a learned potential and then loosely by DFT, which in a few left the potential's cell as it was.", "The states at the Fermi level are averaged over about 0.1 eV.", "Our list of phases has no other structure of this formula, so none was compared.", "The relaxed crystal is itself among the listed phases, one from the Materials Project.", "Er is calculated as trivalent, with its 4f electrons held in the core, so their moment and levels are left out. Its PAW file is pslibrary's, regenerated with an added f projector that was set by agreement with VASP.", "Holding 4f in the core leaves false steps in formation energy from one lanthanide to the next. The energy above the hull mostly cancels these steps. A frozen 4f shell overstates the lanthanides' contraction."], "values": {"formation_energy_eV_per_atom": -0.652, "energy_above_hull_meV_per_atom": 0, "band_gap_eV": 0.0, "states_at_fermi_level_per_eV_per_atom": 0.16, "unenhanced_sommerfeld_coefficient_mJ_per_K2_per_mol_of_atoms": 0.38, "density_g_per_cm3": 8.82, "volume_Å3_per_atom": 11.7, "magnetic_order_without_4f_moments": "none", "dimensions_of_bonding": 3, "is_polar": false, "nearest_neighbours_Å": {"B–C": 1.49, "Ni–B": 2.08, "Er–C": 2.39}, "neighbours": {"Er": "5 C (1 at 2.39 and 4 at 2.50 Å), 4 B at 2.87 Å, 4 Ni at 3.08 Å and 8 Er (4 at 3.51 and 4 at 3.53 Å) [1 more B at 3.63 Å]", "Ni": "4 B at 2.08 Å, 4 Ni at 2.50 Å and 4 Er at 3.08 Å [NiB₄ tetrahedron, angles 106 to 116°]", "B": "1 C at 1.49 Å and 4 Ni at 2.08 Å", "C": "1 B at 1.49 Å and 5 Er (1 at 2.39 and 4 at 2.50 Å)"}, "lowest_mixture_of_other_formulas": [{"formula": "ErNi2B2C", "space_group": "I4/mmm", "share_of_atoms": 0.587, "formation_energy_eV_per_atom": -0.583, "structure_is_from": "the Materials Project"}, {"formula": "Er3BC3", "space_group": "Cmcm", "share_of_atoms": 0.304, "formation_energy_eV_per_atom": -0.65, "structure_is_by_analogy": true}, {"formula": "ErNi4B", "space_group": "P6/mmm", "share_of_atoms": 0.065, "formation_energy_eV_per_atom": -0.503, "structure_is_from": "the Materials Project"}, {"formula": "ErNiC2", "space_group": "Amm2", "share_of_atoms": 0.043, "formation_energy_eV_per_atom": -0.468, "structure_is_from": "the Materials Project"}], "energy_above_that_mixture_meV_per_atom": -58}, "structure": {"origin_choice": 2, "cell": {"a": 3.531, "c": 7.51}, "sites": [["Er", "2c", 0.25, 0.25, 0.336], ["Ni", "2a", 0.75, 0.25, 0], ["B", "2c", 0.25, 0.25, 0.8532], ["C", "2c", 0.25, 0.25, 0.6547]], "relaxed_in": "r²SCAN", "before_relaxation": {"source": "a calculated one from the Open Quantum Materials Database", "space_group": "P4/nmm", "origin_choice": 2, "cell": {"a": 3.551, "c": 7.522}, "sites": [["Er", "2c", 0.25, 0.25, 0.3357], ["Ni", "2a", 0.75, 0.25, 0], ["B", "2c", 0.25, 0.25, 0.8522], ["C", "2c", 0.25, 0.25, 0.6537]]}}, "notes_on_the_results": {"notes": ["Through its 5 C, Er shares edges with 8 Er, and corners with 4 Er (Er–C–Er 177°). That count leaves out Ni and B.", "The formation energy is relative to hcp Er (taken without spin, though weak 5d moments would lower that metal by about 20 meV per atom in r²SCAN with 4f frozen), ferromagnetic fcc Ni, α-rhombohedral B and graphite.", "No lower state came from starting with parallel spins.", "Its electrons could fill whole bands, but these overlap the next by at least 1.19 eV."]}, "run_times": {"relaxation_and_ground_state": ["The learned potential PET-OMat, first guess at the structure, which DFT may not use (8 atoms): 11 s on 4 vCPUs (AMD EPYC).", "Our DFT code, r²SCAN single point, 5 runs (8 atoms): from 7 s (384 k-points, light settings) to 9 s (968 k-points) on 4 vCPUs (AMD EPYC), summing to 42 s.", "Our DFT code, r²SCAN relaxation (8 atoms, 384 k-points, 6 steps): 16 s on 4 vCPUs (AMD EPYC).", "Our DFT code, r²SCAN relaxation (8 atoms, 968 k-points, 4 steps): 11 s on 16 vCPUs (AMD EPYC).", "Our DFT code, r²SCAN single point with band energies (8 atoms, 486 k-points, bands at 214 k-points): 16 s on 4 vCPUs (AMD EPYC).", "Together these used 8.6 vCPU-minutes."]}}